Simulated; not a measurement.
{"formula": "CsBaB3O6", "space_group": "P321", "property": "refractive index and optical absorption", "method": {"name": "r²SCAN by independent particles, moved to HSE06's gap, without excitons, local fields, phonons or spin–orbit coupling", "program": "dft", "known_error": "In our tests on 54 crystals with direct gaps over 1.2 eV, it missed the refractive index measured below the gap by 3% on average, while Abbe numbers were about a quarter too high, and absorption near the edge was often only half the measured."}, "notes": ["The remaining notes are on the crystal's structure and ground state.", "The gap in r²SCAN is typically 20 to 30% too narrow, by our tests."], "structure": {"cell": {"a": 12.556, "c": 7.495}, "sites": [["Cs", "3e", 0.3034, 0, 0], ["Cs", "3e", 0.635, 0, 0], ["Ba", "3f", 0.2962, 0, 0.5], ["Ba", "3f", 0.6311, 0, 0.5], ["B", "6g", 0.0417, 0.9124, 0.7143], ["B", "6g", 0.2048, 0.5791, 0.7112], ["B", "6g", 0.2666, 0.5353, 0.2902], ["O", "6g", 0.0407, 0.1245, 0.2817], ["O", "6g", 0.0853, 0.5009, 0.7041], ["O", "6g", 0.0854, 0.8367, 0.7043], ["O", "6g", 0.208, 0.414, 0.2978], ["O", "6g", 0.2061, 0.6038, 0.2867], ["O", "6g", 0.2487, 0.7066, 0.7145]], "relaxed_in": "r²SCAN", "starting_structure": "a calculated one from the Materials Project"}, "values": {"refractive_index_at_long_wavelengths": 1.61, "electronic_permittivity": 2.6, "refractive_index_at_589_nm": 1.63, "refractive_index_at_589_nm_by_polarisation": {"across c": 1.65, "along c": 1.58}, "birefringence_at_long_wavelengths": 0.062, "birefringence_at_589_nm": 0.065, "abbe_number": 67, "onset_of_direct_absorption_at_1_per_μm_eV": 6.89, "onset_above_band_gap_eV": 1.23, "onset_of_direct_absorption_at_10_per_μm_eV": 8.03, "direct_absorption_at_589_nm_per_μm": 0, "efficiency_of_an_ideal_solar_cell_0.5_μm_thick_by_direct_absorption_percent": 0.0}, "ground_state": {"method": "r²SCAN", "program": "dft", "energy_above_hull_meV_per_atom": 3, "magnetic_order": "none"}, "notes_on_the_results": {"notes": ["Every transition is moved up by 1.12 eV, which makes the least direct gap 5.66 eV, as in HSE06. That is also its band gap.", "The transition across r²SCAN's least direct gap, at Γ, is forbidden or nearly so: its Kane energy 2|p|²/m is under 0.01 eV. The first transition at that point whose mean Kane energy is 1 eV or more lies 2.21 eV higher.", "Direct absorption that is under 1 per μm, but can still matter in a thick piece, begins at the least direct gap of 5.66 eV.", "Some polarisation reaches 1 per μm at 6.81 eV, and at 6.91 eV all of them do, a spread of 0.10 eV. By axis, it is first reached at 6.91 eV across c and 6.81 eV along c.", "Up to 13 eV, the mean ε₂, smoothed by 0.1 eV, has peaks of 2.9 at 9.5 eV and 2.8 at 10.8 eV.", "The onsets share the error of HSE06's gap. In our tests on crystals other than halides to which it gave 4 to 6 eV, HSE06 missed 14 measured band gaps by 0.4 eV on average, nearly always too narrow, and 28 edges of absorption by as much, either way."]}, "run_times": {"this_property": ["HSE06 single point with band energies (66 atoms, 9 k-points, bands at 4 k-points): 72 s on 32 vCPUs (AMD EPYC).", "r²SCAN single point with independent-particle optics (66 atoms, 36 k-points, 432 bands, k·p interpolation between the k-points): 2.6 min on 16 vCPUs (AMD EPYC).", "r²SCAN single point with independent-particle optics (66 atoms, 36 k-points, 1 k-point for the optics, 160 empty bands): 76 s on 16 vCPUs (AMD EPYC).", "Together these used 1.7 vCPU-hours."]}}